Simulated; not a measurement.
{"material": "V on AlAs(110)", "family": "semiconductors under one contact", "design": {"semiconductor": "AlAs", "face": "(110)", "contact": "V"}, "name": "V on AlAs(110)", "semiconductor": "AlAs", "semiconductor_face": "(110)", "contact": "V", "contact_structure": "bcc", "contact_space_group": "Im-3m", "spin": "none, so any magnetic order is left out", "terminating_element": null, "segregated_element": null, "method": "Periodic cells of alternating semiconductor and contact, each with two interfaces and its own orientation of the contact, which takes the strain. The learned potential PET-MAD chose each cell's endings and arrangement. Our DFT code then relaxed all but the semiconductor's middle in r²SCAN (PAW, 480 eV). A barrier joins r²SCAN's Fermi level to the bulk's HSE06 band edges through the electrostatic potential in that middle, with spin–orbit coupling in the valence edge. It and the interface energy are means of the cell's two interfaces. The interface energy is against the bulk semiconductor and the strained contact, whose strain energy is the learned potential's, at the chemical potentials given, which are in the middle of any range that is left free, and against the pure element for any added atoms. That with no reservoir has each cell at the potentials that favour it least, of those that the two crystals allow. A relaxation has settled once its forces are under 0.12 eV/Å and the next step promises under 0.03 eV, or once they are under 0.35 eV/Å and two steps have gained under 0.03 eV.", "check_against_measurements": {"summary": "The calculated electron barriers were compared with 84 published values, for cleanly laid metals and a few silicides on 16 semiconductors, and their difference between two semiconductors under one contact was 0.42 eV off (root mean square), or 0.38 eV without two partly finished cases. Diamond, SiC, GaN and ZnO were then set aside, as their barriers had been 0.6 to 1.2 eV off in separate checks of changing the contact, and on the other eleven it was 0.30 eV off, against 0.58 eV for predicting none, with barriers that were 0.16 eV too low on average, and nearly 0.4 eV on ZnS, ZnTe and CdTe. The difference between two contacts on one III–V crystal was worse than predicting none, and so was that between two nitrides or other such compounds on Si or Ge. On Ge, counting a later comparison, six of the seven contacts that were calculated under 0.35 eV measure 0.49 to 0.60. The ordered alloys, InAs, GaSb, AlSb, AlP, BP, BAs, BeTe, CdSe, the polar faces of CdS, compound contacts on any of these but Si and Ge, hole barriers, interface energies and the effect of changing the face are unchecked.", "properties": {"electron barrier": {"bar": "missed, with an error in a change of 0.42 eV, against a bar of 0.40 and 1.50 for predicting no change, once two partly finished cases are counted", "least_change_taken_as_resolved": "0.45 eV"}}, "failed": {"a barrier's change between two contacts on one III–V crystal": "an error in a change of 0.22 eV, against a bar of 0.40 and 0.17 for predicting no change", "a barrier's change between two nitrides or other such compounds on Si or Ge": "an error in a change of 0.36 eV, against a bar of 0.40 and 0.26 for predicting no change"}}, "notes": ["arsenic's chemical potential is against its layers as r²SCAN relaxed them, which lie much further apart than in grey arsenic", "every interface is clean and at 0 K; the search lets the outer 3 to 4 Å of each crystal mix, which for a reactive metal can take up most or all of the contact, as that may be only 11 Å thick", "the search is short and can miss the lowest arrangement, and the barriers have no image lowering or band bending", "the k-mesh is shifted to leave out the zone's centre, so states at a band's very edge aren't sampled; a negative barrier means that the Fermi level lies in the band, and its size is rough", "VASP supplied the band edges' small steps from the k-mesh to the true extrema, and the spin–orbit shift"], "caution": "Some of these results are doubtful; see the notes after them.", "electron_barrier_eV": 0.52, "hole_barrier_eV": 1.48, "hse06_band_gap_eV": 1.99, "interface_energy_J_per_m2": 0.62, "interface_energy_with_no_reservoir_J_per_m2": 0.99, "values_are": "means over the cells", "cells_without_a_result": 0, "barrier_standard_error_eV": 0.13, "barrier_standard_error_is": "from these cells' scatter", "chemical_potentials_against_the_elements_eV": {"Al": -0.63, "As": -0.63, "V": 0.0}, "cells": [{"contact_face": "(110)", "contact_strains_percent": [-4.8, -4.8], "area_angstrom2": 45.6, "formula": "Al22As27V43", "electron_barrier_eV": 0.27, "hole_barrier_eV": 1.73, "interface_energy_J_per_m2": 0.23, "rough_electron_barriers_at_the_semiconductors_upper_and_lower_faces_from_the_field_in_its_middle_eV": [0.35, 0.18], "k_mesh": [4, 4, 1], "largest_force_eV_per_angstrom": 0.303, "relaxation_settled": true, "thickest_mixed_layer_angstrom": 0.6, "contact_atoms": 43, "contact_atoms_over_3.6_angstrom_from_the_semiconductors": 18, "structure_from_the_learned_potential": {"lattice_angstrom": [[4.014, 5.676, 0.0], [-4.014, 5.676, 0.0], [-2.01, 2.81, 35.724]], "species": ["V", "V", "V", "V", "V", "V", "V", "V", "As", "As", "V", "V", "V", "V", "V", "V", "As", "As", "Al", "Al", "Al", "Al", "As", "As", "Al", "As", "Al", "As", "Al", "As", "Al", "As", "Al", "As", "Al", "As", "Al", "As", "Al", "As", "Al", "As", "Al", "As", "Al", "As", "Al", "As", "Al", "As", "Al", "As", "As", "As", "Al", "Al", "Al", "Al", "As", "As", "V", "V", "V", "V", "V", "As", "As", "As", "V", "V", "V", "V", "V", "V", "V", "V", "V", "V", "V", "V", "V", "V", "V", "V", "V", "V", "V", "V", "V", "V", "V", "V"], "cartesian_positions_angstrom": [[0.01, 2.851, -14.482], [0.011, 8.528, -14.481], [0.01, 5.798, -14.457], [0.01, 11.474, -14.457], [2.016, 4.338, -14.426], [-1.997, 4.337, -14.418], [-1.996, 7.17, -14.374], [2.017, 7.169, -14.374], [0.011, 4.306, -12.46], [0.008, 9.984, -12.458], [-1.997, 8.63, -12.188], [2.016, 8.634, -12.179], [2.014, 5.743, -12.15], [-1.998, 5.74, -12.146], [0.01, 1.53, -12.086], [0.01, 7.208, -12.086], [-1.998, 7.28, -10.146], [2.016, 7.268, -10.144], [-0.004, 5.429, -10.164], [0.016, 11.109, -10.162], [2.01, 8.494, -8.009], [-2.004, 8.496, -8.007], [0.004, 9.918, -8.046], [0.004, 4.243, -8.046], [0.0, 0.0, -6.021], [-2.007, 7.095, -6.021], [0.0, 5.676, -6.021], [2.007, 7.095, -6.021], [2.007, 2.838, -4.014], [0.0, 9.934, -4.014], [2.007, 8.514, -4.014], [0.0, 4.257, -4.014], [0.0, 0.0, -2.007], [-2.007, 7.095, -2.007], [0.0, 5.676, -2.007], [2.007, 7.095, -2.007], [-2.007, 8.514, 0.0], [0.0, 9.934, 0.0], [-2.007, 2.838, 0.0], [0.0, 4.257, 0.0], [0.0, 0.0, 2.007], [-2.007, 7.095, 2.007], [0.0, 5.676, 2.007], [2.007, 7.095, 2.007], [2.007, 2.838, 4.014], [0.0, 9.934, 4.014], [-2.007, 2.838, 4.014], [0.0, 4.257, 4.014], [0.0, 0.0, 6.021], [-2.007, 7.095, 6.021], [0.0, 5.676, 6.021], [2.007, 7.095, 6.021], [-0.004, 4.212, 8.035], [-0.002, 9.968, 8.071], [1.968, 8.516, 7.998], [-1.974, 8.518, 7.998], [-0.011, 5.557, 10.057], [-0.001, 11.339, 10.11], [1.903, 7.237, 10.111], [-1.916, 7.244, 10.112], [-2.165, 5.709, 12.151], [2.172, 5.711, 12.152], [0.0, 7.162, 12.146], [-1.86, 2.917, 12.209], [1.865, 2.921, 12.214], [0.004, 9.719, 12.372], [0.003, 4.545, 12.453], [0.004, 1.486, 12.779], [-2.005, 4.303, 14.474], [2.013, 4.304, 14.476], [2.042, 7.14, 14.49], [-2.033, 7.141, 14.492], [0.004, 5.817, 14.537], [0.004, 8.473, 14.536], [0.006, 11.281, 14.608], [0.005, 2.988, 14.664], [0.004, 7.139, 16.783], [0.004, 9.946, 16.785], [2.027, 5.715, 16.751], [-2.018, 5.715, 16.75], [0.004, 1.456, 16.799], [2.026, 8.554, 16.769], [-2.017, 8.554, 16.77], [0.004, 4.328, 16.792], [0.005, 8.551, 19.056], [0.005, 11.395, 19.049], [2.014, 7.135, 19.04], [-2.003, 7.135, 19.039], [0.005, 2.875, 19.066], [-2.002, 4.298, 19.026], [2.013, 4.298, 19.026], [0.006, 5.718, 19.041]]}, "structure_relaxed_in_r2scan": {"lattice_angstrom": [[4.014, 5.676, 0.0], [-4.014, 5.676, 0.0], [-2.012, 2.857, 35.57]], "species": ["V", "V", "V", "V", "V", "V", "V", "V", "As", "As", "V", "V", "V", "V", "V", "V", "As", "As", "Al", "Al", "Al", "Al", "As", "As", "Al", "As", "Al", "As", "Al", "As", "Al", "As", "Al", "As", "Al", "As", "Al", "As", "Al", "As", "Al", "As", "Al", "As", "Al", "As", "Al", "As", "Al", "As", "Al", "As", "As", "As", "Al", "Al", "Al", "Al", "As", "As", "V", "V", "V", "V", "V", "As", "As", "As", "V", "V", "V", "V", "V", "V", "V", "V", "V", "V", "V", "V", "V", "V", "V", "V", "V", "V", "V", "V", "V", "V", "V", "V"], "cartesian_positions_angstrom": [[-0.011, 2.831, -14.404], [0.018, 8.508, -14.404], [-0.005, 5.806, -14.434], [0.012, 11.482, -14.433], [2.01, 4.309, -14.392], [-2.003, 4.311, -14.309], [-2.004, 7.156, -14.31], [2.01, 7.135, -14.314], [0.01, 4.342, -12.411], [-0.004, 10.019, -12.41], [-2.004, 8.697, -12.178], [2.01, 8.715, -12.112], [2.01, 5.765, -12.16], [-2.003, 5.761, -12.116], [-0.002, 1.583, -12.041], [0.008, 7.26, -12.041], [-2.004, 7.332, -10.155], [2.01, 7.264, -10.144], [-0.051, 5.435, -10.139], [0.055, 11.113, -10.138], [2.008, 8.502, -8.029], [-2.006, 8.513, -8.02], [0.004, 9.919, -8.021], [-0.002, 4.243, -8.021], [0.0, 0.0, -6.021], [-2.007, 7.095, -6.021], [0.0, 5.676, -6.021], [2.007, 7.095, -6.021], [2.007, 2.838, -4.014], [0.0, 9.934, -4.014], [2.007, 8.514, -4.014], [0.0, 4.257, -4.014], [0.0, 0.0, -2.007], [-2.007, 7.095, -2.007], [0.0, 5.676, -2.007], [2.007, 7.095, -2.007], [-2.007, 8.514, 0.0], [0.0, 9.934, 0.0], [-2.007, 2.838, 0.0], [0.0, 4.257, 0.0], [0.0, 0.0, 2.007], [-2.007, 7.095, 2.007], [0.0, 5.676, 2.007], [2.007, 7.095, 2.007], [2.007, 2.838, 4.014], [0.0, 9.934, 4.014], [-2.007, 2.838, 4.014], [0.0, 4.257, 4.014], [0.0, 0.0, 6.021], [-2.007, 7.095, 6.021], [0.0, 5.676, 6.021], [2.007, 7.095, 6.021], [-0.003, 4.214, 8.014], [-0.001, 9.976, 8.049], [1.972, 8.525, 8.016], [-1.976, 8.527, 8.014], [-0.01, 5.502, 10.078], [-0.005, 11.389, 10.074], [1.902, 7.243, 10.096], [-1.914, 7.248, 10.095], [-2.144, 5.719, 12.114], [2.139, 5.718, 12.118], [-0.003, 7.224, 12.12], [-1.855, 3.012, 12.159], [1.849, 3.012, 12.16], [-0.003, 9.765, 12.294], [-0.003, 4.593, 12.452], [-0.003, 1.515, 12.701], [-2.009, 4.302, 14.419], [2.003, 4.302, 14.421], [2.055, 7.145, 14.422], [-2.06, 7.145, 14.422], [-0.003, 5.883, 14.523], [-0.003, 8.461, 14.429], [-0.003, 11.248, 14.538], [-0.003, 3.016, 14.605], [-0.003, 7.11, 16.678], [-0.002, 9.847, 16.696], [2.038, 5.685, 16.665], [-2.044, 5.685, 16.664], [-0.003, 1.427, 16.811], [2.034, 8.526, 16.657], [-2.04, 8.526, 16.656], [-0.003, 4.363, 16.771], [-0.002, 8.491, 18.922], [-0.002, 11.35, 19.032], [2.047, 7.109, 18.933], [-2.052, 7.109, 18.932], [-0.002, 2.867, 19.051], [-2.006, 4.28, 18.911], [2.0, 4.279, 18.911], [-0.002, 5.72, 18.971]]}}, {"contact_face": "(100)", "contact_strains_percent": [0.9, -4.8], "area_angstrom2": 68.4, "formula": "Al34As40V70", "electron_barrier_eV": 0.64, "hole_barrier_eV": 1.35, "interface_energy_J_per_m2": 0.72, "k_mesh": [6, 2, 1], "largest_force_eV_per_angstrom": 0.072, "relaxation_settled": true, "thickest_mixed_layer_angstrom": 0.6, "contact_atoms": 70, "contact_atoms_over_3.6_angstrom_from_the_semiconductors": 42, "structure_from_the_learned_potential": {"lattice_angstrom": [[0.0, 5.676, 0.0], [-12.041, 0.0, 0.0], [1.696, 2.663, 37.556]], "species": ["V", "V", "V", "V", "V", "V", "V", "V", "V", "V", "V", "V", "V", "V", "V", "V", "As", "V", "V", "V", "V", "V", "V", "V", "As", "As", "As", "As", "As", "As", "Al", "Al", "Al", "Al", "Al", "Al", "As", "As", "As", "Al", "As", "Al", "As", "Al", "As", "Al", "As", "Al", "As", "Al", "As", "Al", "As", "Al", "As", "Al", "As", "Al", "As", "Al", "As", "Al", "As", "Al", "As", "Al", "As", "Al", "As", "Al", "As", "Al", "As", "Al", "As", "Al", "As", "Al", "As", "Al", "As", "As", "As", "As", "Al", "Al", "Al", "Al", "Al", "Al", "As", "As", "As", "As", "As", "As", "V", "V", "V", "V", "V", "V", "V", "Al", "V", "V", "V", "V", "V", "V", "V", "V", "V", "V", "V", "V", "V", "V", "V", "V", "V", "V", "V", "V", "V", "V", "V", "V", "V", "V", "V", "V", "V", "V", "V", "V", "V", "V", "V", "V", "V", "V", "V", "V"], "cartesian_positions_angstrom": [[-7.386, 5.63, -15.808], [-4.271, 2.874, -15.841], [-4.284, 5.67, -15.822], [-7.339, 2.831, -15.788], [-1.237, 5.649, -15.643], [-1.283, 2.834, -15.622], [-10.319, 5.611, -15.588], [-10.323, 2.78, -15.566], [-5.856, 1.378, -14.564], [-2.782, 1.4, -14.29], [-5.832, 4.3, -14.332], [-8.768, 1.367, -14.141], [-2.818, 4.338, -14.177], [-11.813, 1.384, -14.048], [-8.764, 4.194, -14.115], [-11.825, 4.224, -14.04], [-4.4, 2.775, -13.105], [-7.159, 5.738, -12.788], [-4.573, 0.321, -12.785], [-6.861, 2.605, -12.69], [-1.302, 5.808, -12.57], [-1.548, 2.754, -12.516], [-10.201, 5.648, -12.475], [-10.223, 2.629, -12.452], [-8.448, 4.03, -11.55], [-3.066, 4.442, -11.566], [-11.872, 4.086, -11.484], [-6.077, 1.408, -10.411], [-1.93, 1.564, -10.169], [-10.047, 1.493, -10.111], [-8.094, 5.766, -9.858], [-3.952, 0.211, -9.825], [-12.019, 5.83, -9.772], [-6.028, 2.77, -8.128], [-1.974, 2.851, -8.045], [-10.029, 2.83, -8.03], [-4.036, 4.236, -8.028], [-8.006, 4.216, -7.994], [-12.024, 4.243, -7.952], [0.0, 0.0, -6.021], [-2.007, 1.419, -6.021], [-8.028, 0.0, -6.021], [-10.034, 1.419, -6.021], [-4.014, 0.0, -6.021], [-6.021, 1.419, -6.021], [-10.034, 2.838, -4.014], [0.0, 4.257, -4.014], [-6.021, 2.838, -4.014], [-8.028, 4.257, -4.014], [-2.007, 2.838, -4.014], [-4.014, 4.257, -4.014], [-8.028, 0.0, -2.007], [-10.034, 1.419, -2.007], [-4.014, 0.0, -2.007], [-6.021, 1.419, -2.007], [0.0, 0.0, -2.007], [-2.007, 1.419, -2.007], [-6.021, 2.838, 0.0], [-8.028, 4.257, 0.0], [-2.007, 2.838, 0.0], [-4.014, 4.257, 0.0], [-10.034, 2.838, 0.0], [-12.041, 4.257, 0.0], [-4.014, 0.0, 2.007], [-6.021, 1.419, 2.007], [0.0, 0.0, 2.007], [-2.007, 1.419, 2.007], [-8.028, 0.0, 2.007], [-10.034, 1.419, 2.007], [-2.007, 2.838, 4.014], [-4.014, 4.257, 4.014], [-10.034, 2.838, 4.014], [0.0, 4.257, 4.014], [-6.021, 2.838, 4.014], [-8.028, 4.257, 4.014], [0.0, 0.0, 6.021], [-2.007, 1.419, 6.021], [-8.028, 0.0, 6.021], [-10.034, 1.419, 6.021], [-4.014, 0.0, 6.021], [-6.021, 1.419, 6.021], [-4.017, 4.192, 7.926], [-8.056, 4.266, 8.03], [-12.018, 4.25, 8.04], [-6.039, 2.843, 8.027], [-1.998, 2.822, 8.045], [-10.024, 2.796, 8.114], [-4.058, 5.772, 9.732], [-7.987, 5.851, 9.911], [-0.083, 5.77, 9.98], [-5.979, 1.512, 10.124], [-2.107, 1.448, 10.127], [-10.068, 1.496, 10.403], [-0.736, 3.905, 11.478], [-4.092, 4.06, 11.466], [-7.486, 4.072, 11.521], [-5.752, 5.659, 12.41], [-2.395, 5.589, 12.463], [-2.512, 2.563, 12.481], [-5.734, 2.639, 12.477], [-8.968, 5.596, 12.737], [-11.304, 2.428, 12.715], [-8.789, 2.448, 12.719], [-11.574, 5.457, 12.91], [-4.121, 1.242, 13.987], [-4.129, 4.118, 14.02], [-7.18, 4.109, 14.107], [-1.134, 3.973, 14.154], [-7.176, 1.226, 14.129], [-1.121, 1.235, 14.21], [-10.084, 3.956, 14.319], [-10.135, 1.158, 14.476], [-5.628, 5.506, 15.548], [-5.628, 2.674, 15.561], [-2.638, 5.468, 15.573], [-2.661, 2.64, 15.596], [-11.7, 5.388, 15.772], [-8.612, 5.434, 15.764], [-11.653, 2.593, 15.776], [-8.572, 2.619, 15.778], [-4.129, 4.071, 17.12], [-1.128, 4.034, 17.222], [-10.134, 4.017, 17.333], [-7.11, 4.058, 17.219], [-4.128, 1.23, 17.116], [-1.124, 1.194, 17.229], [-10.138, 1.174, 17.357], [-7.118, 1.214, 17.23], [-5.632, 2.637, 18.686], [-2.614, 2.637, 18.683], [-11.635, 2.618, 18.828], [-8.625, 2.614, 18.84], [-5.63, 5.484, 18.689], [-2.614, 5.485, 18.682], [-11.642, 5.452, 18.828], [-8.627, 5.447, 18.839], [-7.144, 1.194, 20.32], [-4.122, 1.228, 20.187], [-1.088, 1.226, 20.292], [-10.126, 1.191, 20.405], [-7.142, 4.046, 20.298], [-4.121, 4.072, 20.145], [-1.086, 4.067, 20.269], [-10.123, 4.04, 20.398]]}, "structure_relaxed_in_r2scan": {"lattice_angstrom": [[0.0, 5.676, 0.0], [-12.041, 0.0, 0.0], [1.697, 2.692, 37.52]], "species": ["V", "V", "V", "V", "V", "V", "V", "V", "V", "V", "V", "V", "V", "V", "V", "V", "As", "V", "V", "V", "V", "V", "V", "V", "As", "As", "As", "As", "As", "As", "Al", "Al", "Al", "Al", "Al", "Al", "As", "As", "As", "Al", "As", "Al", "As", "Al", "As", "Al", "As", "Al", "As", "Al", "As", "Al", "As", "Al", "As", "Al", "As", "Al", "As", "Al", "As", "Al", "As", "Al", "As", "Al", "As", "Al", "As", "Al", "As", "Al", "As", "Al", "As", "Al", "As", "Al", "As", "Al", "As", "As", "As", "As", "Al", "Al", "Al", "Al", "Al", "Al", "As", "As", "As", "As", "As", "As", "V", "V", "V", "V", "V", "V", "V", "Al", "V", "V", "V", "V", "V", "V", "V", "V", "V", "V", "V", "V", "V", "V", "V", "V", "V", "V", "V", "V", "V", "V", "V", "V", "V", "V", "V", "V", "V", "V", "V", "V", "V", "V", "V", "V", "V", "V", "V", "V"], "cartesian_positions_angstrom": [[-7.412, 5.64, -15.868], [-4.263, 2.934, -15.859], [-4.268, 5.681, -15.886], [-7.391, 2.849, -15.842], [-1.229, 5.652, -15.64], [-1.254, 2.834, -15.617], [-10.348, 5.596, -15.574], [-10.344, 2.778, -15.55], [-5.844, 1.418, -14.611], [-2.822, 1.427, -14.315], [-5.841, 4.336, -14.367], [-8.775, 1.382, -14.186], [-2.794, 4.368, -14.215], [-11.838, 1.392, -14.051], [-8.774, 4.193, -14.168], [-11.832, 4.21, -14.08], [-4.398, 2.832, -13.091], [-7.113, 5.76, -12.866], [-4.561, 0.377, -12.76], [-6.862, 2.627, -12.742], [-1.358, 5.812, -12.622], [-1.569, 2.727, -12.554], [-10.206, 5.658, -12.616], [-10.205, 2.597, -12.481], [-8.435, 4.07, -11.605], [-3.076, 4.436, -11.563], [-11.86, 4.107, -11.524], [-6.09, 1.422, -10.398], [-1.956, 1.538, -10.138], [-10.055, 1.48, -10.09], [-8.094, 5.745, -9.88], [-3.995, 0.189, -9.819], [-12.031, 5.806, -9.786], [-6.03, 2.762, -8.145], [-1.982, 2.85, -8.05], [-10.03, 2.826, -8.043], [-4.044, 4.228, -8.006], [-8.006, 4.214, -7.986], [-12.029, 4.234, -7.942], [0.0, 0.0, -6.021], [-2.007, 1.419, -6.021], [-8.028, 0.0, -6.021], [-10.034, 1.419, -6.021], [-4.014, 0.0, -6.021], [-6.021, 1.419, -6.021], [-10.034, 2.838, -4.014], [0.0, 4.257, -4.014], [-6.021, 2.838, -4.014], [-8.028, 4.257, -4.014], [-2.007, 2.838, -4.014], [-4.014, 4.257, -4.014], [-8.028, 0.0, -2.007], [-10.034, 1.419, -2.007], [-4.014, 0.0, -2.007], [-6.021, 1.419, -2.007], [0.0, 0.0, -2.007], [-2.007, 1.419, -2.007], [-6.021, 2.838, 0.0], [-8.028, 4.257, 0.0], [-2.007, 2.838, 0.0], [-4.014, 4.257, 0.0], [-10.034, 2.838, 0.0], [-12.041, 4.257, 0.0], [-4.014, 0.0, 2.007], [-6.021, 1.419, 2.007], [0.0, 0.0, 2.007], [-2.007, 1.419, 2.007], [-8.028, 0.0, 2.007], [-10.034, 1.419, 2.007], [-2.007, 2.838, 4.014], [-4.014, 4.257, 4.014], [-10.034, 2.838, 4.014], [0.0, 4.257, 4.014], [-6.021, 2.838, 4.014], [-8.028, 4.257, 4.014], [0.0, 0.0, 6.021], [-2.007, 1.419, 6.021], [-8.028, 0.0, 6.021], [-10.034, 1.419, 6.021], [-4.014, 0.0, 6.021], [-6.021, 1.419, 6.021], [-4.017, 4.181, 7.911], [-8.053, 4.257, 8.015], [-12.021, 4.251, 8.023], [-6.04, 2.831, 8.042], [-1.994, 2.813, 8.059], [-10.03, 2.793, 8.128], [-4.06, 5.744, 9.744], [-8.0, 5.813, 9.922], [-0.06, 5.749, 9.984], [-5.988, 1.486, 10.106], [-2.098, 1.418, 10.1], [-10.055, 1.495, 10.37], [-0.72, 3.893, 11.487], [-4.101, 4.053, 11.485], [-7.506, 4.077, 11.561], [-5.756, 5.674, 12.494], [-2.387, 5.568, 12.552], [-2.497, 2.519, 12.506], [-5.76, 2.611, 12.525], [-8.942, 5.565, 12.869], [-11.304, 2.398, 12.756], [-8.825, 2.444, 12.77], [-11.555, 5.432, 12.921], [-4.119, 1.276, 13.99], [-4.128, 4.14, 14.037], [-7.171, 4.128, 14.17], [-1.143, 3.968, 14.18], [-7.169, 1.251, 14.185], [-1.1, 1.224, 14.245], [-10.094, 3.94, 14.406], [-10.152, 1.134, 14.536], [-5.6, 5.538, 15.531], [-5.603, 2.728, 15.541], [-2.665, 5.49, 15.55], [-2.683, 2.662, 15.573], [-11.74, 5.346, 15.837], [-8.559, 5.422, 15.83], [-11.673, 2.581, 15.825], [-8.546, 2.617, 15.859], [-4.117, 4.122, 17.047], [-1.149, 4.048, 17.216], [-10.127, 3.987, 17.384], [-7.088, 4.078, 17.217], [-4.123, 1.285, 17.027], [-1.163, 1.194, 17.227], [-10.137, 1.154, 17.43], [-7.076, 1.249, 17.232], [-5.612, 2.692, 18.634], [-2.596, 2.684, 18.612], [-11.649, 2.619, 18.855], [-8.626, 2.617, 18.886], [-5.626, 5.524, 18.621], [-2.614, 5.53, 18.599], [-11.638, 5.457, 18.874], [-8.619, 5.448, 18.875], [-7.161, 1.219, 20.287], [-4.115, 1.274, 20.11], [-1.062, 1.264, 20.241], [-10.121, 1.199, 20.429], [-7.173, 4.064, 20.261], [-4.118, 4.125, 20.057], [-1.052, 4.116, 20.227], [-10.129, 4.046, 20.446]]}}, {"contact_face": "(211)", "contact_strains_percent": [5.0, -0.4], "area_angstrom2": 91.1, "formula": "Al50As52V84", "electron_barrier_eV": 0.64, "hole_barrier_eV": 1.35, "interface_energy_J_per_m2": 0.91, "k_mesh": [4, 2, 1], "largest_force_eV_per_angstrom": 0.058, "relaxation_settled": true, "thickest_mixed_layer_angstrom": 2.4, "contact_atoms": 84, "contact_atoms_over_3.6_angstrom_from_the_semiconductors": 41, "structure_from_the_learned_potential": {"lattice_angstrom": [[4.014, 5.676, 0.0], [-12.041, 5.676, 0.0], [3.858, -5.013, 37.494]], "species": ["V", "V", "V", "V", "V", "V", "V", "V", "V", "V", "V", "V", "V", "V", "Al", "V", "V", "V", "V", "V", "V", "V", "V", "V", "As", "As", "As", "As", "Al", "Al", "Al", "As", "As", "As", "As", "Al", "Al", "Al", "Al", "Al", "Al", "As", "Al", "As", "As", "As", "Al", "As", "Al", "As", "Al", "As", "Al", "As", "Al", "As", "Al", "As", "Al", "As", "Al", "As", "Al", "As", "Al", "As", "Al", "As", "Al", "As", "Al", "As", "Al", "As", "Al", "As", "Al", "As", "Al", "As", "Al", "As", "Al", "As", "Al", "As", "Al", "As", "Al", "As", "Al", "As", "Al", "As", "Al", "As", "Al", "As", "Al", "As", "Al", "As", "As", "As", "As", "As", "Al", "Al", "Al", "Al", "Al", "Al", "As", "Al", "As", "Al", "As", "As", "Al", "V", "As", "As", "V", "V", "Al", "V", "V", "V", "Al", "As", "V", "V", "V", "V", "V", "V", "V", "As", "V", "V", "V", "V", "V", "V", "V", "V", "V", "V", "V", "V", "V", "V", "V", "V", "V", "V", "V", "V", "V", "V", "V", "V", "V", "V", "V", "V", "V", "V", "V", "V", "V", "V", "V", "V", "V", "V", "V", "V", "V", "V", "V", "V", "V", "V", "V", "V"], "cartesian_positions_angstrom": [[-5.185, 4.194, -15.3], [-3.711, 9.114, -15.277], [-0.078, 5.582, -15.259], [-2.616, 4.877, -15.276], [0.861, 1.405, -15.204], [2.427, 6.308, -15.208], [-8.72, 7.746, -15.144], [-6.222, 8.355, -15.148], [-1.472, 7.428, -14.369], [-9.129, 5.323, -14.199], [-7.459, 10.322, -14.175], [-2.954, 2.513, -14.212], [-0.52, 3.279, -14.111], [-6.661, 5.928, -14.098], [-4.056, 6.758, -14.005], [2.053, 3.912, -13.858], [-6.795, 3.469, -13.033], [-4.258, 4.27, -12.906], [-0.778, 0.932, -12.874], [-1.818, 5.258, -12.894], [0.747, 5.925, -12.895], [-5.656, 8.679, -12.795], [-10.406, 7.214, -12.69], [-7.916, 7.733, -12.639], [-0.817, 7.711, -12.057], [-8.274, 5.121, -11.982], [-8.288, 10.03, -11.918], [0.282, 3.675, -11.853], [-5.641, 6.006, -11.815], [-2.265, 2.926, -11.787], [-3.593, 5.085, -10.475], [-6.258, 7.718, -10.288], [1.953, 6.924, -10.008], [-10.085, 7.196, -10.042], [-2.093, 6.975, -9.967], [-0.101, 5.515, -10.035], [-7.971, 11.375, -9.896], [-8.013, 6.029, -9.747], [-2.056, 2.798, -8.015], [-10.083, 8.526, -8.014], [-1.977, 8.497, -8.027], [-4.011, 4.259, -8.128], [-5.987, 8.61, -8.001], [-7.949, 4.293, -8.026], [-0.051, 4.2, -7.99], [-8.054, 9.914, -7.971], [-8.028, 5.676, -6.021], [-6.021, 7.095, -6.021], [-4.014, 5.676, -6.021], [-2.007, 7.095, -6.021], [-12.041, 5.676, -6.021], [-10.034, 7.095, -6.021], [0.0, 5.676, -6.021], [-2.007, 1.419, -6.021], [-6.021, 8.514, -4.014], [-8.028, 4.257, -4.014], [-6.021, 2.838, -4.014], [-4.014, 4.257, -4.014], [-10.034, 8.514, -4.014], [-8.028, 9.934, -4.014], [-2.007, 2.838, -4.014], [0.0, 4.257, -4.014], [-8.028, 5.676, -2.007], [-6.021, 7.095, -2.007], [-4.014, 5.676, -2.007], [-2.007, 7.095, -2.007], [0.0, 0.0, -2.007], [-10.034, 7.095, -2.007], [0.0, 5.676, -2.007], [-2.007, 1.419, -2.007], [-6.021, 8.514, 0.0], [-8.028, 4.257, 0.0], [-6.021, 2.838, 0.0], [-4.014, 4.257, 0.0], [-10.034, 8.514, 0.0], [-8.028, 9.934, 0.0], [-2.007, 2.838, 0.0], [0.0, 4.257, 0.0], [-8.028, 5.676, 2.007], [-6.021, 7.095, 2.007], [-4.014, 5.676, 2.007], [-2.007, 7.095, 2.007], [-12.041, 5.676, 2.007], [-10.034, 7.095, 2.007], [0.0, 5.676, 2.007], [-2.007, 1.419, 2.007], [-6.021, 8.514, 4.014], [-8.028, 4.257, 4.014], [-6.021, 2.838, 4.014], [-4.014, 4.257, 4.014], [2.007, 2.838, 4.014], [-8.028, 9.934, 4.014], [-2.007, 2.838, 4.014], [0.0, 4.257, 4.014], [-8.028, 5.676, 6.021], [-6.021, 7.095, 6.021], [-4.014, 5.676, 6.021], [-2.007, 7.095, 6.021], [-12.041, 5.676, 6.021], [-10.034, 7.095, 6.021], [0.0, 5.676, 6.021], [-2.007, 1.419, 6.021], [-3.97, 4.224, 7.943], [-7.998, 4.241, 7.987], [-8.085, 9.863, 7.983], [0.005, 4.3, 8.148], [-1.972, 2.841, 8.022], [-6.008, 8.543, 8.042], [-10.099, 8.471, 8.022], [-1.969, 8.5, 8.071], [-3.873, 5.922, 9.648], [-7.918, 5.747, 9.901], [-10.198, 6.812, 9.914], [3.412, 5.204, 10.106], [-5.913, 7.167, 10.066], [-0.0, 5.594, 10.321], [-1.895, 7.264, 10.237], [-2.145, 1.674, 10.273], [-9.678, 8.696, 11.49], [-0.006, 1.553, 11.59], [-3.828, 4.703, 11.685], [-7.997, 4.132, 11.717], [2.009, 5.421, 12.268], [-3.993, 7.423, 12.404], [-0.276, 3.948, 12.531], [-2.632, 2.817, 12.512], [-9.28, 6.231, 12.545], [-1.751, 8.579, 12.516], [-6.673, 6.982, 12.598], [-7.556, 10.969, 12.964], [-2.025, 5.821, 13.574], [-5.543, 9.447, 13.722], [-8.166, 8.745, 13.812], [1.536, 2.422, 13.862], [-0.836, 1.694, 13.911], [-7.007, 4.53, 13.885], [-4.545, 5.164, 13.898], [0.588, 6.637, 14.016], [-3.274, 7.746, 14.828], [-8.335, 6.412, 14.927], [-2.235, 3.592, 14.932], [2.711, 5.034, 15.002], [-4.814, 2.863, 14.917], [-5.769, 7.171, 15.005], [0.269, 4.3, 15.061], [-10.77, 5.704, 15.234], [-4.631, 9.66, 16.15], [-7.138, 8.961, 16.179], [-6.128, 4.721, 16.212], [1.481, 6.888, 16.356], [-9.637, 8.307, 16.231], [-1.111, 6.164, 16.094], [-0.073, 1.932, 16.303], [-3.578, 5.432, 16.155], [-4.949, 7.3, 17.378], [-7.455, 6.596, 17.377], [-2.455, 7.988, 17.333], [1.039, 4.494, 17.431], [-9.945, 5.882, 17.478], [-1.464, 3.791, 17.395], [-8.477, 10.848, 17.447], [-3.984, 3.057, 17.37], [-5.292, 4.907, 18.61], [-7.779, 4.2, 18.588], [-2.81, 5.631, 18.568], [0.701, 2.091, 18.65], [-6.28, 9.162, 18.583], [-1.82, 1.38, 18.663], [-8.79, 8.458, 18.609], [-0.331, 6.354, 18.592], [-1.647, 8.217, 19.823], [-4.116, 7.5, 19.793], [-3.171, 3.24, 19.848], [-7.652, 11.018, 19.821], [-6.607, 6.781, 19.81], [1.851, 4.644, 19.81], [-9.126, 6.073, 19.809], [-0.675, 3.949, 19.823], [-2.034, 5.807, 20.969], [-4.506, 5.097, 21.021], [0.475, 6.517, 21.018], [-7.978, 8.65, 20.945], [-6.948, 4.396, 21.062], [-10.572, 7.913, 20.942], [-5.426, 9.362, 20.967], [-1.068, 1.52, 20.946]]}, "structure_relaxed_in_r2scan": {"lattice_angstrom": [[4.014, 5.676, 0.0], [-12.041, 5.676, 0.0], [3.771, -5.064, 37.341]], "species": ["V", "V", "V", "V", "V", "V", "V", "V", "V", "V", "V", "V", "V", "V", "Al", "V", "V", "V", "V", "V", "V", "V", "V", "V", "As", "As", "As", "As", "Al", "Al", "Al", "As", "As", "As", "As", "Al", "Al", "Al", "Al", "Al", "Al", "As", "Al", "As", "As", "As", "Al", "As", "Al", "As", "Al", "As", "Al", "As", "Al", "As", "Al", "As", "Al", "As", "Al", "As", "Al", "As", "Al", "As", "Al", "As", "Al", "As", "Al", "As", "Al", "As", "Al", "As", "Al", "As", "Al", "As", "Al", "As", "Al", "As", "Al", "As", "Al", "As", "Al", "As", "Al", "As", "Al", "As", "Al", "As", "Al", "As", "Al", "As", "Al", "As", "As", "As", "As", "As", "Al", "Al", "Al", "Al", "Al", "Al", "As", "Al", "As", "Al", "As", "As", "Al", "V", "As", "As", "V", "V", "Al", "V", "V", "V", "Al", "As", "V", "V", "V", "V", "V", "V", "V", "As", "V", "V", "V", "V", "V", "V", "V", "V", "V", "V", "V", "V", "V", "V", "V", "V", "V", "V", "V", "V", "V", "V", "V", "V", "V", "V", "V", "V", "V", "V", "V", "V", "V", "V", "V", "V", "V", "V", "V", "V", "V", "V", "V", "V", "V", "V", "V", "V"], "cartesian_positions_angstrom": [[-5.197, 4.185, -15.331], [-3.73, 9.106, -15.254], [-0.038, 5.583, -15.306], [-2.594, 4.877, -15.283], [0.874, 1.382, -15.18], [2.481, 6.302, -15.229], [-8.76, 7.72, -15.101], [-6.25, 8.345, -15.118], [-1.472, 7.445, -14.403], [-9.168, 5.29, -14.172], [-7.474, 10.293, -14.085], [-2.922, 2.504, -14.255], [-0.497, 3.259, -14.126], [-6.634, 5.926, -14.091], [-4.048, 6.757, -13.999], [2.064, 3.904, -13.884], [-6.745, 3.428, -12.993], [-4.299, 4.254, -12.943], [-0.783, 0.88, -12.86], [-1.84, 5.238, -12.991], [0.768, 5.956, -12.941], [-5.636, 8.683, -12.825], [-10.432, 7.185, -12.632], [-7.931, 7.703, -12.614], [-0.825, 7.662, -12.06], [-8.192, 5.128, -11.994], [-8.39, 9.978, -11.861], [0.285, 3.709, -11.834], [-5.589, 6.042, -11.804], [-2.25, 2.926, -11.829], [-3.583, 5.041, -10.479], [-6.293, 7.763, -10.311], [1.961, 6.954, -10.007], [-10.102, 7.161, -10.012], [-2.132, 6.958, -9.937], [-0.096, 5.562, -10.07], [-8.005, 11.364, -9.89], [-8.0, 6.03, -9.761], [-2.044, 2.808, -8.021], [-10.103, 8.532, -8.011], [-1.977, 8.485, -8.032], [-4.013, 4.25, -8.124], [-5.991, 8.617, -8.011], [-7.947, 4.298, -8.022], [-0.052, 4.235, -8.002], [-8.063, 9.905, -7.948], [-8.028, 5.676, -6.021], [-6.021, 7.095, -6.021], [-4.014, 5.676, -6.021], [-2.007, 7.095, -6.021], [-12.041, 5.676, -6.021], [-10.034, 7.095, -6.021], [0.0, 5.676, -6.021], [-2.007, 1.419, -6.021], [-6.021, 8.514, -4.014], [-8.028, 4.257, -4.014], [-6.021, 2.838, -4.014], [-4.014, 4.257, -4.014], [-10.034, 8.514, -4.014], [-8.028, 9.934, -4.014], [-2.007, 2.838, -4.014], [0.0, 4.257, -4.014], [-8.028, 5.676, -2.007], [-6.021, 7.095, -2.007], [-4.014, 5.676, -2.007], [-2.007, 7.095, -2.007], [0.0, 0.0, -2.007], [-10.034, 7.095, -2.007], [0.0, 5.676, -2.007], [-2.007, 1.419, -2.007], [-6.021, 8.514, 0.0], [-8.028, 4.257, 0.0], [-6.021, 2.838, 0.0], [-4.014, 4.257, 0.0], [-10.034, 8.514, 0.0], [-8.028, 9.934, 0.0], [-2.007, 2.838, 0.0], [0.0, 4.257, 0.0], [-8.028, 5.676, 2.007], [-6.021, 7.095, 2.007], [-4.014, 5.676, 2.007], [-2.007, 7.095, 2.007], [-12.041, 5.676, 2.007], [-10.034, 7.095, 2.007], [0.0, 5.676, 2.007], [-2.007, 1.419, 2.007], [-6.021, 8.514, 4.014], [-8.028, 4.257, 4.014], [-6.021, 2.838, 4.014], [-4.014, 4.257, 4.014], [2.007, 2.838, 4.014], [-8.028, 9.934, 4.014], [-2.007, 2.838, 4.014], [0.0, 4.257, 4.014], [-8.028, 5.676, 6.021], [-6.021, 7.095, 6.021], [-4.014, 5.676, 6.021], [-2.007, 7.095, 6.021], [-12.041, 5.676, 6.021], [-10.034, 7.095, 6.021], [0.0, 5.676, 6.021], [-2.007, 1.419, 6.021], [-3.958, 4.228, 7.941], [-7.987, 4.24, 7.977], [-8.083, 9.877, 7.996], [0.01, 4.299, 8.136], [-1.964, 2.83, 8.052], [-6.006, 8.539, 8.062], [-10.095, 8.463, 8.038], [-1.956, 8.499, 8.089], [-3.854, 5.92, 9.663], [-7.898, 5.717, 9.919], [-10.148, 6.822, 9.935], [3.44, 5.268, 10.116], [-5.906, 7.154, 10.076], [0.023, 5.588, 10.328], [-1.871, 7.267, 10.237], [-2.1, 1.708, 10.329], [-9.517, 8.696, 11.521], [0.08, 1.622, 11.653], [-3.73, 4.739, 11.72], [-8.017, 4.138, 11.74], [2.003, 5.398, 12.273], [-3.973, 7.422, 12.391], [-0.291, 4.001, 12.602], [-2.607, 2.813, 12.546], [-9.294, 6.28, 12.597], [-1.74, 8.666, 12.57], [-6.671, 7.057, 12.607], [-7.573, 10.982, 12.969], [-2.008, 5.865, 13.631], [-5.568, 9.473, 13.711], [-8.152, 8.764, 13.871], [1.548, 2.441, 13.862], [-0.843, 1.72, 13.906], [-6.977, 4.55, 13.878], [-4.556, 5.193, 13.903], [0.591, 6.635, 14.031], [-3.275, 7.752, 14.83], [-8.319, 6.43, 14.972], [-2.195, 3.636, 14.974], [2.753, 5.05, 15.058], [-4.804, 2.896, 14.907], [-5.771, 7.166, 15.025], [0.311, 4.306, 15.128], [-10.744, 5.733, 15.247], [-4.626, 9.662, 16.113], [-7.114, 8.966, 16.211], [-6.12, 4.731, 16.193], [1.498, 6.933, 16.375], [-9.626, 8.296, 16.263], [-1.094, 6.188, 16.096], [-0.055, 1.934, 16.336], [-3.583, 5.462, 16.139], [-4.912, 7.314, 17.317], [-7.443, 6.595, 17.32], [-2.453, 8.002, 17.269], [1.037, 4.497, 17.437], [-9.951, 5.87, 17.457], [-1.488, 3.802, 17.36], [-8.468, 10.843, 17.432], [-4.022, 3.087, 17.342], [-5.29, 4.891, 18.537], [-7.764, 4.197, 18.46], [-2.848, 5.616, 18.512], [0.679, 2.073, 18.624], [-6.248, 9.144, 18.532], [-1.889, 1.349, 18.614], [-8.772, 8.439, 18.57], [-0.402, 6.351, 18.567], [-1.688, 8.181, 19.749], [-4.129, 7.486, 19.663], [-3.265, 3.191, 19.804], [-7.681, 10.991, 19.742], [-6.611, 6.746, 19.696], [1.768, 4.603, 19.735], [-9.119, 6.039, 19.692], [-0.782, 3.898, 19.771], [-2.136, 5.754, 20.883], [-4.568, 5.044, 20.922], [0.351, 6.453, 20.925], [-8.015, 8.597, 20.801], [-6.979, 4.351, 20.918], [-10.656, 7.863, 20.795], [-5.428, 9.309, 20.824], [-1.173, 1.457, 20.812]]}}], "notes_on_the_results": {"notes": ["in cells 1 and 2 the two interfaces together are rich in the semiconductor's anions, as the search could choose among a face's endings and add atoms; a real contact with fewer to draw on could have another barrier", "in 1 of its 3 cells the two crystals have mixed, so the interface isn't abrupt: the barrier there is that of the mixed layer found, and not of the contact's own crystal and face, and the interface energy includes the heat of that reaction, as far as this thin cell and short search let it go", "the search could add or remove atoms at the chemical potentials given, as if from a reservoir, and the interface energy includes what that gained; had the two crystals been their only source, with pure elements left over, the same cells would give 0.99 J/m², or less if those elements reacted in turn"]}, "run_times": ["structure search with the learned potential PET-MAD, 5 runs (92 to 222 atoms): 468 to 885 s each on 16 vCPUs (AMD EPYC, Intel Xeon).", "r²SCAN relaxation in our DFT code, 3 runs (92 to 186 atoms): 145 to 341 s each on 16 vCPUs (AMD EPYC, Intel Xeon).", "r²SCAN single point in our DFT code (92 atoms): 436 s on 16 vCPUs (Intel Xeon).", "r²SCAN single point in our DFT code, 2 runs (144 to 186 atoms): 175 to 389 s each on 16 vCPUs (AMD EPYC, Intel Xeon)."]}